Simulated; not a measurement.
{"formula": "AlGeTe", "space_group": "R-3m", "property": "Bader charges", "method": {"name": "r²SCAN+rVV10, with Bader's analysis of the density", "program": "our DFT code", "known_error": "In our tests on over 100 crystals, our DFT code's and VASP's mean charges of an element differed by 0.01 e in the median, and by about 0.3 e at most, in perchlorates, where our DFT code's match a calculation with all the electrons."}, "notes": ["A Bader charge is not an oxidation state: in a salt it's usually smaller, and in an alloy it also counts how the atoms share the space.", "Our own script averages the atoms' charges, and gives any maximum of the density on a bond between two like atoms of a non-metal or metalloid to those atoms.", "The values leave out spin–orbit coupling.", "The remaining notes are on the crystal's structure and ground state.", "Without spin–orbit coupling, a narrow gap in r²SCAN+rVV10 of a compound of Sb, Te, Hg or Tl can be too wide as well as too narrow."], "structure": {"cell": {"a": 4.055, "c": 35.526}, "sites": [["Al", "6c", 0, 0, 0.2472], ["Ge", "6c", 0, 0, 0.1782], ["Te", "6c", 0, 0, 0.3839]], "relaxed_in": "r²SCAN+rVV10", "starting_structure": "a calculated one, made by putting other elements into a structure from the Materials Project or the Crystallography Open Database and relaxing it with the learned potential PET-OMat"}, "values": {"mean_charges_e": {"Al": 1.9, "Ge": -0.55, "Te": -1.35}, "mean_basin_volumes_Å3": {"Al": 9.2, "Ge": 27.9, "Te": 47.2}}, "ground_state": {"method": "r²SCAN+rVV10", "program": "our DFT code", "energy_above_hull_meV_per_atom": 0, "magnetic_order": "none"}, "run_times": {"this_property": ["Our DFT code, r²SCAN+rVV10 single point with Bader charges (6 atoms, 338 k-points): 17 s on 4 vCPUs (Intel Xeon)."]}}